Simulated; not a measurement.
{"formula": "Hf4AgAuN2", "space_group": "Amm2", "property": "relaxed structure and formation energy", "method": {"name": "r²SCAN", "program": "our DFT code", "known_error": "On compounds other than oxides and halides in our tests, it missed measured formation enthalpies by 0.06 eV per atom and volumes by 1.6% on average. Its competing phases and elements may have used any of our builds. Put on one zero, their energies agreed within 0.13 meV per atom in nine of ten, but about one magnetic run in fifty ended in another state."}, "notes": ["A learned potential took the relaxation's first steps, and DFT finished it. No distortion of lower symmetry was looked for, except any that an order of spins or orbitals brings, so the crystal may be unstable against one.", "The values with spin–orbit coupling rest on a further run, with no atom moved. All the others leave it out. In our tests on six compounds, our DFT code and VASP differed by 0.01 eV per atom on average in the coupling's effect on the formation energy.", "The hull is built from a list of measured and predicted phases of these elements, in the same method. Most of those were relaxed by a learned potential and then loosely by DFT, which in a few left the potential's cell as it was.", "In our tests the cohesive energies of 22 transition metals missed by 0.4 eV per atom on average, and a compound carries its elements' errors in proportion.", "The states at the Fermi level are averaged over about 0.1 eV.", "A label such as Hf1 counts that element's sites, in the structure's order.", "The formation energy is relative to hcp Hf, fcc Ag, fcc Au and N₂ molecules.", "Our list of phases has no other structure of this formula, so none was compared."], "structure": {"cell": {"a": 4.518, "b": 3.211, "c": 17.135}, "sites": [["Hf", "2a", 0, 0, 0], ["Hf", "2a", 0, 0, 0.1794], ["Hf", "2b", 0.5, 0, 0.3972], ["Hf", "2b", 0.5, 0, 0.5775], ["Ag", "2a", 0, 0, 0.8337], ["Au", "2b", 0.5, 0, 0.7434], ["N", "2a", 0, 0, 0.59], ["N", "2b", 0.5, 0, 0.9864]], "relaxed_in": "r²SCAN", "before_relaxation": {"source": "a calculated one from the Open Quantum Materials Database", "space_group": "Amm2", "cell": {"a": 4.538, "b": 3.217, "c": 17.201}, "sites": [["Hf", "2a", 0, 0, 0], ["Hf", "2a", 0, 0, 0.1787], ["Hf", "2b", 0.5, 0, 0.3969], ["Hf", "2b", 0.5, 0, 0.5764], ["Ag", "2a", 0, 0, 0.834], ["Au", "2b", 0.5, 0, 0.7422], ["N", "2a", 0, 0, 0.5893], ["N", "2b", 0.5, 0, 0.9861]]}}, "values": {"formation_energy_eV_per_atom": -1.144, "energy_above_hull_meV_per_atom": 36, "cohesive_energy_eV_per_atom": 6.31, "band_gap_eV": 0.0, "states_at_fermi_level_per_eV_per_atom": 0.27, "unenhanced_sommerfeld_coefficient_mJ_per_K2_per_mol_of_atoms": 0.64, "density_g_per_cm3": 13.99, "volume_Å3_per_atom": 15.54, "magnetic_order": "none", "formation_energy_with_spin_orbit_eV_per_atom": -1.154, "band_gap_with_spin_orbit_eV": 0.0, "states_at_fermi_level_with_spin_orbit_per_eV_per_atom": 0.27, "dimensions_of_bonding": 3, "is_polar": true, "nearest_neighbours_Å": {"Hf–N": 2.22, "Ag–Au": 2.74}, "neighbours": {"Hf1": "4 N (2 at 2.23 and 2 at 2.27 Å), 1 Ag at 2.85 Å and 11 Hf (5 at 3.07, 2 at 3.21 and 4 at 3.28 Å)", "Hf2": "2 N at 2.22 Å (93° apart), 4 Au at 2.98 Å, 7 Hf (1 at 3.07, 2 at 3.21 and 4 at 3.28 Å) and 2 Ag at 3.09 Å", "Hf3": "2 N at 2.22 Å (93° apart), 4 Ag at 2.98 Å, 2 Au at 3.09 Å and 7 Hf (1 at 3.09, 2 at 3.21 and 4 at 3.28 Å)", "Hf4": "4 N (2 at 2.24 and 2 at 2.27 Å), 1 Au at 2.84 Å and 11 Hf at 3.07 to 3.28 Å", "Ag": "2 Au at 2.74 Å, 7 Hf (1 at 2.85, 4 at 2.98 and 2 at 3.09 Å) and 2 Ag at 3.21 Å", "Au": "2 Ag at 2.74 Å, 7 Hf (1 at 2.84, 4 at 2.98 and 2 at 3.09 Å) and 2 Au at 3.21 Å", "N1 and N2": "6 Hf at 2.22 to 2.27 Å [NHf₆ octahedron, angles 86 to 94°]"}, "lowest_mixture_of_other_formulas": [{"formula": "Hf3AuN", "space_group": "Cmcm", "share_of_atoms": 0.625, "formation_energy_eV_per_atom": -1.121, "structure_is_from": "OQMD"}, {"formula": "HfN", "space_group": "P6_3/mmc", "share_of_atoms": 0.25, "formation_energy_eV_per_atom": -1.918, "structure_is_from": "OQMD"}, {"formula": "Ag", "share_of_atoms": 0.125}], "energy_above_that_mixture_meV_per_atom": 36}, "notes_on_the_results": {"notes": ["Through their 4 N, Hf1 and Hf4 each share edges with 5 Hf, and corners with 10 Hf (Hf–N–Hf 92 to 180°). Through their 2 N, Hf2 and Hf3 each share an edge with 1 Hf, and corners with 8 Hf (Hf–N–Hf 93 to 180°). That count leaves out Ag and Au.", "The HfN in the mixture lies 39 meV per atom below a measured form, which is in space group Fm-3m (COD 1539063).", "No lower state came from starting with parallel spins.", "Its electrons could fill whole bands, but these overlap the next by at least 0.91 eV."]}, "run_times": {"relaxation_and_ground_state": ["The learned potential PET-MAD, first guess at the structure, which DFT may not use (8 atoms): 10 s on 4 vCPUs (Intel Xeon).", "Our DFT code, r²SCAN single point, 5 runs (8 atoms): from 15 s (80 k-points, spin-polarised) to 38 s (825 k-points) on 4 vCPUs (AMD EPYC), summing to 2.2 min.", "Our DFT code, r²SCAN relaxation, 2 runs (8 atoms): 12 s (336 k-points, 5 steps) and 23 s (825 k-points, 4 steps) on 16 vCPUs (AMD EPYC).", "Our DFT code, r²SCAN single point with band energies (8 atoms, 384 k-points, bands at 292 k-points): 23 s on 16 vCPUs (AMD EPYC).", "Our DFT code, r²SCAN single point with density of states (8 atoms, 189 k-points, 1,512-point k-mesh for the density of states): 18 s on 16 vCPUs (AMD EPYC).", "Our DFT code, r²SCAN+SOC single point with density of states (8 atoms, 189 k-points, 1,512-point k-mesh for the density of states): 45 s on 16 vCPUs (AMD EPYC).", "Together these used 42 vCPU-minutes."]}}